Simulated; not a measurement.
{"material": "Er₃Si₅ on ZnTe(001)", "family": "semiconductors under one contact", "design": {"semiconductor": "ZnTe", "face": "(001)", "contact": "Er3Si5"}, "name": "Er₃Si₅ on ZnTe(001)", "semiconductor": "ZnTe", "semiconductor_face": "(001)", "contact": "Er3Si5", "contact_structure": "AlB₂ type with ordered vacancies", "contact_space_group": "P-62m", "spin": "none, so any magnetic order is left out", "terminating_element": null, "segregated_element": null, "method": "Periodic cells of alternating semiconductor and contact, each with two interfaces and its own orientation of the contact, which takes the strain. The learned potential PET-MAD chose each cell's endings and arrangement. Our DFT code then relaxed all but the semiconductor's middle in r²SCAN (PAW, 480 eV). A barrier joins r²SCAN's Fermi level to the bulk's HSE06 band edges through the electrostatic potential in that middle, with spin–orbit coupling in the valence edge. It and the interface energy are means of the cell's two interfaces. The interface energy is against the bulk semiconductor and the strained contact, whose strain energy is the learned potential's, at the chemical potentials given, which are in the middle of any range that is left free, and against the pure element for any added atoms. That with no reservoir has each cell at the potentials that favour it least, of those that the two crystals allow. A relaxation has settled once its forces are under 0.12 eV/Å and the next step promises under 0.03 eV, or once they are under 0.35 eV/Å and two steps have gained under 0.03 eV.", "check_against_measurements": {"summary": "The calculated electron barriers were compared with 84 published values, for cleanly laid metals and a few silicides on 16 semiconductors, and their difference between two semiconductors under one contact was 0.42 eV off (root mean square), or 0.38 eV without two partly finished cases. Diamond, SiC, GaN and ZnO were then set aside, as their barriers had been 0.6 to 1.2 eV off in separate checks of changing the contact, and on the other eleven it was 0.30 eV off, against 0.58 eV for predicting none, with barriers that were 0.16 eV too low on average, and nearly 0.4 eV on ZnS, ZnTe and CdTe. The difference between two contacts on one III–V crystal was worse than predicting none, and so was that between two nitrides or other such compounds on Si or Ge. On Ge, counting a later comparison, six of the seven contacts that were calculated under 0.35 eV measure 0.49 to 0.60. The ordered alloys, InAs, GaSb, AlSb, AlP, BP, BAs, BeTe, CdSe, the polar faces of CdS, compound contacts on any of these but Si and Ge, hole barriers, interface energies and the effect of changing the face are unchecked.", "properties": {"electron barrier": {"bar": "missed, with an error in a change of 0.42 eV, against a bar of 0.40 and 1.50 for predicting no change, once two partly finished cases are counted", "least_change_taken_as_resolved": "0.45 eV"}}, "failed": {"a barrier's change between two contacts on one III–V crystal": "an error in a change of 0.22 eV, against a bar of 0.40 and 0.17 for predicting no change", "a barrier's change between two nitrides or other such compounds on Si or Ge": "an error in a change of 0.36 eV, against a bar of 0.40 and 0.26 for predicting no change"}}, "notes": ["the 4f electrons of Er are held in the core, as for a trivalent atom", "every interface is clean and at 0 K; the search lets the outer 3 to 4 Å of each crystal mix, which for a reactive metal can take up most or all of the contact, as that may be only 11 Å thick", "the search is short and can miss the lowest arrangement, and the barriers have no image lowering or band bending", "the k-mesh is shifted to leave out the zone's centre, so states at a band's very edge aren't sampled; a negative barrier means that the Fermi level lies in the band, and its size is rough", "VASP supplied the band edges' small steps from the k-mesh to the true extrema, and the spin–orbit shift", "the learned potential was given Y in place of Er"], "caution": "Some of these results are doubtful; see the notes after them.", "electron_barrier_eV": 0.81, "hole_barrier_eV": 1.15, "hse06_band_gap_eV": 1.96, "interface_energy_J_per_m2": 0.19, "interface_energy_with_no_reservoir_J_per_m2": 0.92, "values_are": "means over the cells", "cells_without_a_result": 0, "barrier_standard_error_eV": 0.25, "barrier_standard_error_is": "from these cells' scatter", "chemical_potentials_against_the_elements_eV": {"Zn": -0.57, "Te": -0.57, "Er": -0.93, "Si": -0.56}, "cells": [{"contact_face": "(10-10)", "contact_strains_percent": [5.0, -0.6], "area_angstrom2": 112.2, "formula": "Er37Si54Te48Zn42", "electron_barrier_eV": 1.06, "hole_barrier_eV": 0.9, "interface_energy_J_per_m2": 0.44, "rough_electron_barriers_at_the_semiconductors_upper_and_lower_faces_from_the_field_in_its_middle_eV": [1.19, 0.92], "k_mesh": [4, 2, 1], "largest_force_eV_per_angstrom": 0.087, "relaxation_settled": true, "thickest_mixed_layer_angstrom": 0.0, "contact_atoms": 91, "contact_atoms_over_3.6_angstrom_from_the_semiconductors": 75, "structure_from_the_learned_potential": {"lattice_angstrom": [[8.647, 0.0, 0.0], [0.0, 12.971, 0.0], [4.226, -1.984, 41.075]], "species": ["Si", "Si", "Si", "Si", "Si", "Er", "Er", "Si", "Er", "Er", "Si", "Si", "Si", "Si", "Si", "Er", "Si", "Si", "Er", "Er", "Er", "Er", "Te", "Te", "Te", "Te", "Te", "Te", "Zn", "Zn", "Zn", "Zn", "Zn", "Zn", "Te", "Te", "Te", "Te", "Te", "Te", "Zn", "Zn", "Zn", "Zn", "Zn", "Zn", "Te", "Te", "Te", "Te", "Te", "Te", "Zn", "Zn", "Zn", "Zn", "Zn", "Zn", "Te", "Te", "Te", "Te", "Te", "Te", "Zn", "Zn", "Zn", "Zn", "Zn", "Zn", "Te", "Te", "Te", "Te", "Te", "Te", "Zn", "Zn", "Zn", "Zn", "Zn", "Zn", "Te", "Te", "Te", "Te", "Te", "Te", "Zn", "Zn", "Zn", "Zn", "Zn", "Zn", "Te", "Te", "Te", "Te", "Te", "Te", "Zn", "Zn", "Zn", "Zn", "Zn", "Zn", "Te", "Te", "Te", "Te", "Te", "Te", "Er", "Er", "Er", "Er", "Si", "Si", "Si", "Si", "Si", "Si", "Si", "Si", "Si", "Er", "Er", "Er", "Er", "Er", "Er", "Er", "Er", "Si", "Si", "Si", "Si", "Si", "Si", "Si", "Si", "Er", "Er", "Er", "Er", "Si", "Si", "Si", "Si", "Si", "Si", "Si", "Si", "Si", "Si", "Si", "Si", "Er", "Er", "Er", "Er", "Er", "Er", "Er", "Er", "Si", "Si", "Si", "Si", "Si", "Si", "Si", "Si", "Er", "Er", "Er", "Er", "Si", "Si", "Si", "Si"], "cartesian_positions_angstrom": [[0.112, 13.003, -16.128], [0.086, 6.376, -15.94], [4.438, 12.222, -15.025], [4.414, 5.607, -14.871], [4.557, 3.277, -14.503], [2.332, 7.655, -14.388], [6.588, 1.164, -14.345], [4.419, 9.86, -14.515], [6.498, 7.603, -14.323], [2.307, 1.158, -14.354], [0.204, 3.217, -13.66], [0.084, 9.639, -13.936], [0.138, 5.63, -13.566], [0.103, 12.044, -13.917], [4.434, 12.91, -12.733], [2.69, 4.475, -12.654], [4.393, 8.687, -12.52], [4.457, 2.255, -12.389], [2.421, 10.812, -12.374], [6.395, 10.802, -12.376], [8.625, 2.138, -10.924], [-0.03, 6.523, -10.778], [6.573, 4.311, -10.046], [2.08, 0.001, -10.052], [2.009, 4.317, -9.755], [2.078, 8.652, -10.034], [6.585, 8.664, -10.01], [6.612, 12.942, -10.026], [4.335, 0.028, -8.55], [8.677, 12.841, -8.411], [4.421, 4.308, -8.382], [4.32, 8.617, -8.522], [0.015, 8.788, -8.39], [8.444, 4.337, -8.179], [4.332, 2.132, -6.92], [4.33, 6.496, -6.922], [4.325, 10.814, -6.973], [-0.007, 2.093, -6.869], [-0.007, 6.569, -6.856], [8.652, 10.819, -6.802], [6.486, 10.809, -5.35], [6.486, 2.162, -5.35], [6.486, 6.486, -5.35], [2.162, 10.809, -5.35], [2.162, 2.162, -5.35], [2.162, 6.486, -5.35], [6.486, 12.971, -3.822], [6.486, 4.324, -3.822], [6.486, 8.647, -3.822], [2.162, 12.971, -3.822], [2.162, 4.324, -3.822], [2.162, 8.647, -3.822], [0.0, 8.647, -2.293], [0.0, 0.0, -2.293], [0.0, 4.324, -2.293], [4.324, 8.647, -2.293], [4.324, 0.0, -2.293], [4.324, 4.324, -2.293], [0.0, 10.809, -0.764], [0.0, 2.162, -0.764], [0.0, 6.486, -0.764], [4.324, 10.809, -0.764], [4.324, 2.162, -0.764], [4.324, 6.486, -0.764], [2.162, 6.486, 0.764], [2.162, 10.809, 0.764], [2.162, 2.162, 0.764], [6.486, 6.486, 0.764], [6.486, 10.809, 0.764], [6.486, 2.162, 0.764], [2.162, 8.647, 2.293], [2.162, 12.971, 2.293], [2.162, 4.324, 2.293], [6.486, 8.647, 2.293], [6.486, 12.971, 2.293], [6.486, 4.324, 2.293], [4.324, 4.324, 3.822], [4.324, 8.647, 3.822], [4.324, 0.0, 3.822], [8.647, 4.324, 3.822], [8.647, 8.647, 3.822], [8.647, 0.0, 3.822], [4.324, 6.486, 5.35], [4.324, 10.809, 5.35], [4.324, 2.162, 5.35], [8.647, 6.486, 5.35], [8.647, 10.809, 5.35], [8.647, 2.162, 5.35], [6.484, 2.184, 6.914], [6.48, 6.47, 6.843], [6.484, 10.796, 6.86], [2.164, 2.183, 6.914], [2.168, 6.469, 6.844], [2.163, 10.796, 6.86], [6.458, 8.614, 8.361], [2.182, 8.614, 8.361], [6.459, 12.932, 8.405], [2.178, 12.932, 8.405], [2.173, 4.392, 8.456], [6.469, 4.393, 8.455], [8.643, 8.503, 9.808], [8.641, 12.852, 9.876], [4.319, 8.606, 9.917], [4.318, 12.866, 9.966], [8.644, 4.595, 9.958], [4.321, 4.543, 10.026], [-0.003, 2.21, 11.225], [4.323, 2.192, 11.337], [8.639, 10.614, 11.418], [4.315, 10.675, 11.57], [-0.004, 6.664, 11.724], [4.319, 6.661, 11.752], [6.501, 8.845, 13.016], [2.132, 8.847, 13.014], [2.092, 2.196, 13.41], [6.556, 2.196, 13.411], [0.002, 12.787, 13.52], [0.002, 10.235, 14.834], [0.001, 3.671, 14.918], [4.323, 3.63, 14.934], [4.326, 10.155, 14.915], [4.324, 7.778, 15.051], [0.0, 7.768, 15.055], [4.323, 1.23, 15.15], [0.0, 1.326, 15.36], [2.163, 5.719, 15.272], [6.483, 5.717, 15.271], [6.486, 12.22, 15.402], [2.161, 12.221, 15.404], [6.496, 8.964, 16.916], [6.465, 2.471, 17.077], [2.154, 8.966, 16.914], [2.185, 2.471, 17.078], [-0.001, 11.097, 17.124], [-0.001, 4.6, 17.09], [4.324, 11.051, 17.131], [4.324, 4.6, 17.102], [0.006, 0.508, 17.621], [0.006, 6.968, 17.358], [4.329, 0.439, 17.462], [4.33, 6.951, 17.4], [6.507, 12.04, 19.038], [6.532, 5.584, 18.986], [2.143, 12.039, 19.038], [2.119, 5.585, 18.986], [0.005, 9.538, 18.984], [0.004, 3.121, 19.026], [4.328, 9.623, 19.026], [4.329, 3.146, 19.033], [0.004, 0.461, 20.667], [0.003, 6.939, 20.594], [4.328, 0.639, 20.258], [4.326, 7.144, 20.126], [0.001, 11.037, 20.932], [0.002, 4.565, 20.987], [4.326, 11.206, 20.853], [4.324, 4.741, 20.826], [6.484, 2.482, 21.021], [6.484, 8.94, 20.987], [2.168, 2.48, 21.012], [2.167, 8.941, 20.988], [6.478, 12.158, 22.808], [6.48, 5.658, 22.806], [2.177, 12.16, 22.807], [2.169, 5.658, 22.798], [0.007, 1.379, 22.908], [0.002, 7.817, 22.826], [4.33, 1.195, 22.742], [4.325, 7.644, 22.679], [-0.004, 3.791, 23.512], [0.008, 10.182, 23.238], [4.327, 3.556, 22.884], [4.326, 9.978, 22.866], [6.432, 2.346, 24.781], [6.415, 8.824, 24.76], [2.218, 2.365, 24.778], [2.237, 8.82, 24.766], [0.01, 12.757, 24.719], [0.013, 6.365, 24.715], [4.32, 13.357, 25.051], [4.317, 6.722, 24.899]]}, "structure_relaxed_in_r2scan": {"lattice_angstrom": [[8.647, 0.0, 0.0], [0.0, 12.971, 0.0], [4.235, -1.974, 40.847]], "species": ["Si", "Si", "Si", "Si", "Si", "Er", "Er", "Si", "Er", "Er", "Si", "Si", "Si", "Si", "Si", "Er", "Si", "Si", "Er", "Er", "Er", "Er", "Te", "Te", "Te", "Te", "Te", "Te", "Zn", "Zn", "Zn", "Zn", "Zn", "Zn", "Te", "Te", "Te", "Te", "Te", "Te", "Zn", "Zn", "Zn", "Zn", "Zn", "Zn", "Te", "Te", "Te", "Te", "Te", "Te", "Zn", "Zn", "Zn", "Zn", "Zn", "Zn", "Te", "Te", "Te", "Te", "Te", "Te", "Zn", "Zn", "Zn", "Zn", "Zn", "Zn", "Te", "Te", "Te", "Te", "Te", "Te", "Zn", "Zn", "Zn", "Zn", "Zn", "Zn", "Te", "Te", "Te", "Te", "Te", "Te", "Zn", "Zn", "Zn", "Zn", "Zn", "Zn", "Te", "Te", "Te", "Te", "Te", "Te", "Zn", "Zn", "Zn", "Zn", "Zn", "Zn", "Te", "Te", "Te", "Te", "Te", "Te", "Er", "Er", "Er", "Er", "Si", "Si", "Si", "Si", "Si", "Si", "Si", "Si", "Si", "Er", "Er", "Er", "Er", "Er", "Er", "Er", "Er", "Si", "Si", "Si", "Si", "Si", "Si", "Si", "Si", "Er", "Er", "Er", "Er", "Si", "Si", "Si", "Si", "Si", "Si", "Si", "Si", "Si", "Si", "Si", "Si", "Er", "Er", "Er", "Er", "Er", "Er", "Er", "Er", "Si", "Si", "Si", "Si", "Si", "Si", "Si", "Si", "Er", "Er", "Er", "Er", "Si", "Si", "Si", "Si"], "cartesian_positions_angstrom": [[0.078, 12.93, -15.989], [0.076, 6.437, -15.949], [4.431, 12.188, -14.911], [4.389, 5.575, -14.735], [4.559, 3.244, -14.407], [2.318, 7.644, -14.376], [6.58, 1.131, -14.278], [4.395, 9.851, -14.447], [6.491, 7.609, -14.32], [2.253, 1.116, -14.334], [0.163, 3.193, -13.725], [0.073, 9.616, -13.837], [0.102, 5.598, -13.638], [0.091, 12.033, -13.739], [4.394, 12.876, -12.648], [2.624, 4.426, -12.693], [4.382, 8.627, -12.514], [4.244, 2.185, -12.341], [2.436, 10.762, -12.355], [6.338, 10.764, -12.378], [8.723, 2.148, -10.956], [-0.045, 6.552, -10.88], [6.62, 4.315, -10.096], [2.092, -0.011, -10.044], [2.004, 4.381, -9.791], [2.056, 8.645, -10.009], [6.6, 8.67, -9.991], [6.658, 12.974, -10.07], [4.372, 0.045, -8.59], [8.682, 12.841, -8.416], [4.44, 4.319, -8.421], [4.319, 8.622, -8.528], [0.011, 8.793, -8.368], [8.453, 4.355, -8.197], [4.338, 2.146, -6.936], [4.336, 6.493, -6.922], [4.33, 10.827, -6.976], [-0.002, 2.113, -6.87], [-0.008, 6.563, -6.837], [8.653, 10.832, -6.786], [6.486, 10.809, -5.35], [6.486, 2.162, -5.35], [6.486, 6.486, -5.35], [2.162, 10.809, -5.35], [2.162, 2.162, -5.35], [2.162, 6.486, -5.35], [6.486, 12.971, -3.822], [6.486, 4.324, -3.822], [6.486, 8.647, -3.822], [2.162, 12.971, -3.822], [2.162, 4.324, -3.822], [2.162, 8.647, -3.822], [0.0, 8.647, -2.293], [0.0, 0.0, -2.293], [0.0, 4.324, -2.293], [4.324, 8.647, -2.293], [4.324, 0.0, -2.293], [4.324, 4.324, -2.293], [0.0, 10.809, -0.764], [0.0, 2.162, -0.764], [0.0, 6.486, -0.764], [4.324, 10.809, -0.764], [4.324, 2.162, -0.764], [4.324, 6.486, -0.764], [2.162, 6.486, 0.764], [2.162, 10.809, 0.764], [2.162, 2.162, 0.764], [6.486, 6.486, 0.764], [6.486, 10.809, 0.764], [6.486, 2.162, 0.764], [2.162, 8.647, 2.293], [2.162, 12.971, 2.293], [2.162, 4.324, 2.293], [6.486, 8.647, 2.293], [6.486, 12.971, 2.293], [6.486, 4.324, 2.293], [4.324, 4.324, 3.822], [4.324, 8.647, 3.822], [4.324, 0.0, 3.822], [8.647, 4.324, 3.822], [8.647, 8.647, 3.822], [8.647, 0.0, 3.822], [4.324, 6.486, 5.35], [4.324, 10.809, 5.35], [4.324, 2.162, 5.35], [8.647, 6.486, 5.35], [8.647, 10.809, 5.35], [8.647, 2.162, 5.35], [6.484, 2.18, 6.933], [6.478, 6.475, 6.858], [6.483, 10.814, 6.88], [2.164, 2.18, 6.933], [2.17, 6.474, 6.858], [2.164, 10.814, 6.88], [6.47, 8.626, 8.358], [2.176, 8.626, 8.357], [6.459, 12.944, 8.451], [2.188, 12.944, 8.451], [2.184, 4.393, 8.462], [6.463, 4.393, 8.462], [8.647, 8.534, 9.832], [8.647, 12.859, 9.934], [4.323, 8.615, 9.905], [4.323, 12.892, 10.051], [8.647, 4.597, 9.964], [4.324, 4.516, 10.064], [-0.0, 2.258, 11.263], [4.324, 2.201, 11.463], [8.647, 10.612, 11.458], [4.324, 10.646, 11.594], [0.0, 6.686, 11.735], [4.323, 6.676, 11.715], [6.536, 8.825, 13.056], [2.112, 8.826, 13.059], [2.009, 2.17, 13.498], [6.641, 2.171, 13.501], [0.002, 12.876, 13.616], [0.001, 10.114, 14.953], [0.003, 3.684, 15.02], [4.328, 3.603, 14.953], [4.325, 10.124, 14.962], [4.326, 7.749, 14.995], [0.002, 7.708, 15.152], [4.325, 1.139, 15.043], [0.0, 1.327, 15.468], [2.146, 5.695, 15.424], [6.507, 5.696, 15.423], [6.532, 12.176, 15.466], [2.116, 12.177, 15.47], [6.482, 8.94, 17.01], [6.432, 2.438, 17.17], [2.171, 8.941, 17.015], [2.221, 2.437, 17.168], [0.0, 11.096, 17.182], [0.001, 4.589, 17.197], [4.328, 11.005, 17.132], [4.325, 4.546, 17.106], [0.003, 0.555, 17.74], [0.003, 6.954, 17.453], [4.326, 0.343, 17.287], [4.331, 6.875, 17.224], [6.499, 12.055, 19.068], [6.506, 5.568, 19.039], [2.153, 12.057, 19.069], [2.148, 5.566, 19.033], [-0.001, 9.544, 19.007], [0.0, 3.06, 19.049], [4.329, 9.844, 19.128], [4.328, 3.391, 19.14], [0.004, 0.436, 20.649], [0.001, 6.908, 20.55], [4.323, 1.029, 19.625], [4.322, 7.488, 19.577], [0.002, 11.019, 20.927], [0.004, 4.535, 20.998], [4.323, 11.397, 20.933], [4.327, 4.967, 20.928], [6.515, 2.465, 21.018], [6.512, 8.935, 20.987], [2.135, 2.461, 21.007], [2.143, 8.933, 20.972], [6.477, 12.109, 22.796], [6.479, 5.634, 22.789], [2.161, 12.106, 22.804], [2.172, 5.622, 22.785], [0.013, 1.358, 22.876], [0.004, 7.806, 22.758], [4.329, 1.087, 22.473], [4.316, 7.558, 22.426], [-0.008, 3.747, 23.405], [0.001, 10.156, 23.182], [4.314, 3.434, 22.778], [4.317, 9.902, 22.77], [6.386, 2.318, 24.669], [6.398, 8.81, 24.644], [2.239, 2.348, 24.705], [2.248, 8.806, 24.636], [0.002, 12.696, 24.621], [0.014, 6.348, 24.603], [4.297, 13.295, 24.804], [4.321, 6.783, 24.73]]}}, {"contact_face": "(10-10)", "contact_strains_percent": [-1.0, -6.3], "area_angstrom2": 74.8, "formula": "Er30Si39Te32Zn28", "electron_barrier_eV": 0.55, "hole_barrier_eV": 1.4, "interface_energy_J_per_m2": -0.06, "rough_electron_barriers_at_the_semiconductors_upper_and_lower_faces_from_the_field_in_its_middle_eV": [0.65, 0.46], "k_mesh": [4, 2, 1], "largest_force_eV_per_angstrom": 0.056, "relaxation_settled": true, "thickest_mixed_layer_angstrom": 0.0, "contact_atoms": 69, "contact_atoms_over_3.6_angstrom_from_the_semiconductors": 58, "structure_from_the_learned_potential": {"lattice_angstrom": [[4.324, 4.324, 0.0], [-8.647, 8.647, 0.0], [-2.255, 2.122, 42.016]], "species": ["Si", "Si", "Si", "Si", "Er", "Er", "Er", "Si", "Si", "Si", "Si", "Er", "Si", "Er", "Er", "Er", "Er", "Te", "Te", "Te", "Te", "Zn", "Zn", "Zn", "Zn", "Te", "Te", "Te", "Te", "Zn", "Zn", "Zn", "Zn", "Te", "Te", "Te", "Te", "Zn", "Zn", "Zn", "Zn", "Te", "Te", "Te", "Te", "Zn", "Zn", "Zn", "Zn", "Te", "Te", "Te", "Te", "Zn", "Zn", "Zn", "Zn", "Te", "Te", "Te", "Te", "Zn", "Zn", "Zn", "Zn", "Te", "Te", "Te", "Te", "Zn", "Zn", "Zn", "Zn", "Te", "Te", "Te", "Te", "Er", "Er", "Er", "Er", "Si", "Si", "Si", "Si", "Si", "Si", "Er", "Er", "Er", "Er", "Er", "Er", "Si", "Si", "Si", "Si", "Si", "Si", "Er", "Er", "Er", "Si", "Si", "Si", "Si", "Si", "Si", "Si", "Si", "Si", "Er", "Er", "Er", "Er", "Er", "Er", "Si", "Si", "Si", "Si", "Si", "Si", "Er", "Er", "Er", "Si", "Si", "Si"], "cartesian_positions_angstrom": [[-1.401, 9.791, -16.286], [3.902, 3.613, -14.944], [1.045, 6.461, -14.919], [-0.602, 4.871, -14.676], [-3.449, 4.894, -14.661], [-0.494, 2.074, -14.585], [-6.297, 7.741, -14.645], [2.326, 1.945, -14.59], [-1.907, 9.29, -13.819], [-3.588, 7.61, -13.758], [4.625, 4.221, -12.76], [1.737, 4.321, -12.955], [-2.672, 2.886, -12.683], [-1.159, 6.728, -12.494], [-4.39, 10.048, -12.426], [-4.768, 6.221, -11.562], [-0.426, 1.991, -10.828], [-6.342, 8.585, -10.113], [-2.129, 4.534, -10.033], [2.028, 4.07, -9.882], [-2.257, 8.562, -10.078], [-4.346, 4.35, -8.476], [-8.562, 8.499, -8.472], [-4.378, 8.642, -8.357], [-0.099, 4.445, -8.305], [-0.029, 2.118, -6.976], [0.006, 6.581, -6.87], [-4.329, 6.471, -6.891], [-4.301, 10.786, -6.871], [-2.162, 10.809, -5.35], [2.162, 2.162, -5.35], [2.162, 6.486, -5.35], [-2.162, 6.486, -5.35], [-6.486, 8.647, -3.822], [2.162, 4.324, -3.822], [-2.162, 4.324, -3.822], [-2.162, 8.647, -3.822], [0.0, 8.647, -2.293], [-4.324, 8.647, -2.293], [4.324, 4.324, -2.293], [0.0, 4.324, -2.293], [-4.324, 6.486, -0.764], [-4.324, 10.809, -0.764], [0.0, 2.162, -0.764], [0.0, 6.486, -0.764], [2.162, 6.486, 0.764], [-2.162, 6.486, 0.764], [-2.162, 10.809, 0.764], [2.162, 2.162, 0.764], [-2.162, 4.324, 2.293], [-2.162, 8.647, 2.293], [-6.486, 8.647, 2.293], [2.162, 4.324, 2.293], [4.324, 4.324, 3.822], [0.0, 4.324, 3.822], [0.0, 8.647, 3.822], [-4.324, 8.647, 3.822], [0.0, 2.162, 5.35], [0.0, 6.486, 5.35], [-4.324, 6.486, 5.35], [-4.324, 10.809, 5.35], [-2.175, 10.774, 6.856], [2.175, 2.148, 6.836], [2.145, 6.507, 6.873], [-2.143, 6.5, 6.868], [-6.521, 8.63, 8.384], [2.124, 4.29, 8.37], [-2.172, 4.358, 8.423], [-2.155, 8.654, 8.459], [-0.056, 0.167, 9.847], [-4.36, 8.476, 9.868], [-0.031, 4.239, 9.938], [-4.323, 4.415, 9.987], [0.469, 6.458, 11.225], [-4.553, 10.803, 11.29], [-4.426, 6.614, 11.773], [-0.082, 2.041, 11.795], [-6.87, 8.447, 12.706], [2.232, 3.546, 13.438], [-3.348, 9.1, 13.578], [-0.783, 6.231, 13.794], [-5.74, 9.805, 15.046], [-4.049, 11.505, 15.009], [-1.21, 8.552, 15.345], [1.618, 5.704, 15.297], [0.009, 4.063, 15.404], [-2.854, 6.942, 15.556], [0.115, 1.299, 15.645], [-5.614, 7.029, 15.739], [-2.764, 4.149, 15.86], [-3.483, 9.204, 17.358], [2.279, 3.432, 17.289], [-0.592, 6.313, 17.446], [-0.65, 9.157, 17.618], [-3.558, 12.027, 17.425], [2.24, 6.241, 17.579], [-3.348, 6.454, 17.919], [-6.26, 9.314, 17.62], [-0.469, 3.544, 17.809], [-5.758, 6.962, 19.434], [0.039, 1.174, 19.42], [-2.852, 4.04, 19.503], [-1.731, 8.088, 19.502], [-4.599, 10.992, 19.415], [1.182, 5.164, 19.485], [-3.364, 6.456, 21.085], [-6.21, 9.362, 20.954], [-0.458, 3.542, 21.104], [-0.664, 9.167, 21.425], [-3.513, 12.063, 21.302], [2.253, 6.24, 21.425], [-3.485, 9.216, 21.547], [2.297, 3.434, 21.559], [-0.588, 6.323, 21.578], [-5.678, 7.045, 23.334], [0.125, 1.243, 23.354], [-2.745, 4.166, 23.243], [-2.831, 6.99, 23.41], [-5.763, 9.805, 23.336], [0.078, 4.087, 23.425], [-1.184, 8.594, 23.728], [-4.162, 11.405, 23.476], [1.681, 5.731, 23.74], [-3.492, 9.094, 25.373], [2.17, 3.424, 25.409], [-0.714, 6.209, 25.377], [-3.873, 5.917, 25.359], [-6.31, 9.255, 25.632], [-0.981, 3.072, 25.387]]}, "structure_relaxed_in_r2scan": {"lattice_angstrom": [[4.324, 4.324, 0.0], [-8.647, 8.647, 0.0], [-2.209, 2.116, 41.811]], "species": ["Si", "Si", "Si", "Si", "Er", "Er", "Er", "Si", "Si", "Si", "Si", "Er", "Si", "Er", "Er", "Er", "Er", "Te", "Te", "Te", "Te", "Zn", "Zn", "Zn", "Zn", "Te", "Te", "Te", "Te", "Zn", "Zn", "Zn", "Zn", "Te", "Te", "Te", "Te", "Zn", "Zn", "Zn", "Zn", "Te", "Te", "Te", "Te", "Zn", "Zn", "Zn", "Zn", "Te", "Te", "Te", "Te", "Zn", "Zn", "Zn", "Zn", "Te", "Te", "Te", "Te", "Zn", "Zn", "Zn", "Zn", "Te", "Te", "Te", "Te", "Zn", "Zn", "Zn", "Zn", "Te", "Te", "Te", "Te", "Er", "Er", "Er", "Er", "Si", "Si", "Si", "Si", "Si", "Si", "Er", "Er", "Er", "Er", "Er", "Er", "Si", "Si", "Si", "Si", "Si", "Si", "Er", "Er", "Er", "Si", "Si", "Si", "Si", "Si", "Si", "Si", "Si", "Si", "Er", "Er", "Er", "Er", "Er", "Er", "Si", "Si", "Si", "Si", "Si", "Si", "Er", "Er", "Er", "Si", "Si", "Si"], "cartesian_positions_angstrom": [[-1.444, 9.782, -16.189], [3.854, 3.618, -15.024], [0.987, 6.441, -14.931], [-0.649, 4.846, -14.58], [-3.48, 4.857, -14.62], [-0.559, 2.051, -14.534], [-6.368, 7.755, -14.616], [2.274, 1.964, -14.556], [-1.973, 9.28, -13.747], [-3.653, 7.585, -13.717], [4.513, 4.18, -12.774], [1.67, 4.273, -12.965], [-2.734, 2.794, -12.672], [-1.168, 6.726, -12.499], [-4.473, 10.081, -12.5], [-4.897, 6.194, -11.588], [-0.472, 1.964, -10.917], [-6.334, 8.591, -10.116], [-2.063, 4.518, -10.032], [2.033, 4.02, -9.903], [-2.213, 8.534, -10.021], [-4.288, 4.352, -8.497], [-8.583, 8.524, -8.476], [-4.378, 8.651, -8.359], [-0.058, 4.454, -8.306], [-0.021, 2.126, -6.945], [0.016, 6.59, -6.848], [-4.32, 6.468, -6.875], [-4.297, 10.802, -6.861], [-2.162, 10.809, -5.35], [2.162, 2.162, -5.35], [2.162, 6.486, -5.35], [-2.162, 6.486, -5.35], [-6.486, 8.647, -3.822], [2.162, 4.324, -3.822], [-2.162, 4.324, -3.822], [-2.162, 8.647, -3.822], [0.0, 8.647, -2.293], [-4.324, 8.647, -2.293], [4.324, 4.324, -2.293], [0.0, 4.324, -2.293], [-4.324, 6.486, -0.764], [-4.324, 10.809, -0.764], [0.0, 2.162, -0.764], [0.0, 6.486, -0.764], [2.162, 6.486, 0.764], [-2.162, 6.486, 0.764], [-2.162, 10.809, 0.764], [2.162, 2.162, 0.764], [-2.162, 4.324, 2.293], [-2.162, 8.647, 2.293], [-6.486, 8.647, 2.293], [2.162, 4.324, 2.293], [4.324, 4.324, 3.822], [0.0, 4.324, 3.822], [0.0, 8.647, 3.822], [-4.324, 8.647, 3.822], [0.0, 2.162, 5.35], [0.0, 6.486, 5.35], [-4.324, 6.486, 5.35], [-4.324, 10.809, 5.35], [-2.173, 10.795, 6.876], [2.177, 2.184, 6.86], [2.144, 6.519, 6.908], [-2.14, 6.503, 6.902], [-6.482, 8.66, 8.354], [2.166, 4.321, 8.398], [-2.154, 4.365, 8.455], [-2.152, 8.674, 8.453], [0.025, 0.151, 9.881], [-4.35, 8.552, 9.91], [0.017, 4.26, 9.994], [-4.33, 4.46, 10.027], [0.399, 6.509, 11.29], [-4.508, 10.854, 11.343], [-4.468, 6.677, 11.765], [-0.02, 2.053, 11.776], [-6.916, 8.398, 12.899], [2.241, 3.458, 13.57], [-3.426, 9.067, 13.659], [-0.767, 6.22, 13.882], [-5.756, 9.78, 15.094], [-4.06, 11.478, 15.11], [-1.237, 8.555, 15.357], [1.628, 5.673, 15.331], [-0.013, 4.021, 15.435], [-2.883, 6.91, 15.58], [0.123, 1.268, 15.818], [-5.634, 7.028, 15.883], [-2.779, 4.133, 15.932], [-3.498, 9.175, 17.366], [2.258, 3.408, 17.316], [-0.601, 6.293, 17.43], [-0.652, 9.145, 17.621], [-3.552, 12.011, 17.496], [2.238, 6.234, 17.588], [-3.348, 6.436, 17.982], [-6.26, 9.306, 17.869], [-0.477, 3.535, 17.888], [-5.788, 6.887, 19.451], [-0.025, 1.125, 19.437], [-2.892, 3.995, 19.481], [-1.689, 8.122, 19.49], [-4.548, 11.025, 19.423], [1.229, 5.214, 19.479], [-3.36, 6.439, 20.974], [-6.193, 9.368, 20.789], [-0.465, 3.54, 20.995], [-0.657, 9.153, 21.396], [-3.494, 12.07, 21.285], [2.251, 6.242, 21.404], [-3.49, 9.202, 21.512], [2.295, 3.419, 21.521], [-0.589, 6.314, 21.548], [-5.687, 7.023, 23.263], [0.115, 1.219, 23.287], [-2.743, 4.163, 23.152], [-2.849, 6.982, 23.277], [-5.788, 9.767, 23.204], [0.079, 4.061, 23.291], [-1.196, 8.563, 23.649], [-4.19, 11.36, 23.386], [1.656, 5.72, 23.675], [-3.525, 9.06, 25.264], [2.154, 3.374, 25.274], [-0.758, 6.168, 25.239], [-3.842, 5.944, 25.245], [-6.318, 9.228, 25.537], [-0.965, 3.078, 25.261]]}}], "notes_on_the_results": {"known_limit": "Where our DFT code holds a lanthanide's 4f shell in the core, it uses pslibrary's PAW files with an added f projector. That projector was set by agreement with VASP, so a repeat in VASP isn't wholly independent. ", "notes": ["in cells 1 and 2 the two interfaces together are rich in the semiconductor's anions, as the search could choose among a face's endings and add atoms; a real contact with fewer to draw on could have another barrier", "a negative interface energy may mean that the two crystals gain by reacting, or may come from where a free chemical potential was put in its range. The barrier is that of the arrangements found, and another search could give a different one", "the search could add or remove atoms at the chemical potentials given, as if from a reservoir, and the interface energy includes what that gained; had the two crystals been their only source, with pure elements left over, the same cells would give 0.92 J/m², or less if those elements reacted in turn", "the calculated gap is 0.2 to 0.4 eV narrower than the measured one"]}, "run_times": ["structure search with the learned potential PET-MAD, 2 runs (129 to 181 atoms): 410 to 607 s each on 16 vCPUs (Intel Xeon).", "r²SCAN relaxation in our DFT code (181 atoms): 685 s on 60 vCPUs (Intel Xeon).", "r²SCAN single point in our DFT code (181 atoms): 1,338 s on 60 vCPUs (Intel Xeon).", "r²SCAN relaxation in our DFT code (129 atoms): 223 s on 16 vCPUs (AMD EPYC).", "r²SCAN single point in our DFT code (129 atoms): 225 s on 16 vCPUs (Intel Xeon)."]}